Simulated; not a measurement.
{"formula": "TaPd4Cu5", "space_group": "P-1", "property": "plasma frequency and Fermi velocity", "method": {"name": "r²SCAN", "program": "The DFT code and BoltzTraP2 26.3.1", "known_error": "In our tests on 28 metals, its plasma frequencies missed the measured ones by 13% in the median and were mostly too high, most of all in the magnets Fe and FeSn, at 1.7 and 2.6 times the measured."}, "notes": ["BoltzTraP2 interpolated the bands from 5743 irreducible k-points. The sums over the Fermi surface are at 300 K, without spin–orbit coupling. The plasma frequency is Drude's, unscreened. All electrons are taken to have one mean free path λ, which isn't calculated. Correlations that make electrons heavier are left out."], "structure": {"cell": {"a": 4.564, "b": 5.322, "c": 6.057, "alpha": 76.81, "beta": 74.37, "gamma": 75.58}, "sites": [["Ta", "1a", 0, 0, 0], ["Pd", "2i", 0.1877, 0.2987, 0.6095], ["Pd", "2i", 0.3842, 0.1038, 0.2056], ["Cu", "1c", 0, 0.5, 0], ["Cu", "2i", 0.2113, 0.7875, 0.5992], ["Cu", "2i", 0.412, 0.5949, 0.1915]], "relaxed_in": "r²SCAN", "starting_structure": "a calculated one from the Alexandria database"}, "values": {"plasma_frequency_eV": 3.77, "rms_fermi_velocity_1e5_m_per_s": 4.27, "resistivity_times_mean_free_path_1e-16_ohm_m2": 15.9, "lowest_plasma_frequency_eV": 3.29, "highest_plasma_frequency_eV": 4.52, "resistivity_times_mean_free_path_along_best_axis_1e-16_ohm_m2": 11.0, "resistivity_times_mean_free_path_along_worst_axis_1e-16_ohm_m2": 21.3}, "ground_state": {"method": "r²SCAN", "program": "dft", "energy_above_hull_meV_per_atom": 64, "magnetic_order": "none"}, "notes_on_the_results": {"notes": ["The plasma frequency is 4.52 eV at 12° from [110], 3.37 at 8° from [1−1−1] and 3.29 at 10° from [1−11], with a root mean square of 3.77. On their own k-mesh, these sums have 0.40 states per eV and atom at the Fermi level.", "The resistivity times λ is 11.0 × 10⁻¹⁶ Ω m² at 18° from [110], 19.8 at 8° from [1−1−1] and 21.3 at 14° from [1−11], with a harmonic mean of 15.9."]}, "run_times": {"this_property": ["r²SCAN single point with band energies, 15 runs (10 atoms, 360 k-points): from 25 s (bands at 320 k-points) to 51 s (bands at 820 k-points) on 16 vCPUs (Intel Xeon), summing to 8.7 min.", "BoltzTraP2, band interpolation and Boltzmann transport, 3 runs (10 atoms, 6 bands): from 7 s (282 irreducible k-points) to 20 s (2,048 irreducible k-points) on 4 vCPUs (Intel Xeon), summing to 35 s.", "BoltzTraP2, band interpolation and Boltzmann transport (10 atoms, 6 bands, 5,743 irreducible k-points): 82 s on 32 vCPUs (Intel Xeon).", "Together these used 3.1 vCPU-hours."]}}